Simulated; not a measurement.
{"formula": "Ba3(PO4)2", "space_group": "R-3m", "property": "point defect", "of": {"defect": "S on O's site", "site": ["O", "6c", 0, 0, 0.3345]}, "method": {"name": "r²SCAN supercell at one k-point, searched from several starting structures in PBEsol, relaxed in VASP, given its energies by single points in our DFT code, corrected for its size, and set against HSE06's band edges", "program": "VASP 6.6.1 for the supercells' structures, with our DFT code for their energies, our DFT code for the band edges and the permittivity, and pydefect 0.10.1 for the correction", "known_error": "This sort of defect wasn't checked systematically, but donors' levels deeper than 0.1 eV were 0.4 eV from measured ones on average, and anion vacancies' 0.6 eV; formation energies were 0.5 eV off for Schottky and Frenkel pairs, nearly all in halides, and a like calculation of neutral oxygen vacancies was 0.8 eV off. All those tests but the oxygen vacancies' had VASP's energies for the supercells, and not our DFT code's. The cells weren't relaxed again in our DFT code, which would usually change the energies only slightly. A capture's relaxation and emission peak are more sensitive to that."}, "notes": ["An electron that might trap itself beside it wasn't sought. Only the nearest neighbours are listed, so longer bonds may be left out. HSE06 often makes so wide a gap too narrow, by a few tenths of an eV or, in the widest, by over 2 eV, so levels may lie further from one edge or both than is given, and one just inside the true gap may be missed. The edges' error also passes into the formation energies of charged states, and of those with a shallow or localised carrier.", "The remaining notes are on the crystal's structure and ground state.", "The gap in r²SCAN is typically 20 to 30% too narrow, by our tests."], "values": {"host_band_gap_eV": 7.0, "stable_charges": [2, 0, -2], "transition_levels": [{"charges": "+2/0", "above_valence_band_eV": 1.44, "below_conduction_band_eV": 5.56}, {"charges": "0/-2", "above_valence_band_eV": 6.09, "below_conduction_band_eV": 0.91}], "formation_energy_with_fermi_level_at_valence_band_top_eV": {"+2": null, "+1": -0.48, "0": 0.77, "-1": 7.45, "-2": 12.95}, "formation_energy_with_fermi_level_in_mid_gap_eV": 0.77, "growth_for_these_energies": {"favours_the_defect": "most", "chemical_potentials_from_elements_at_0_K_eV": {"S": -0.03, "O": -2.72}, "in_equilibrium_with": ["solid Ba₃P₂S₈ from the Materials Project"]}, "capture_of_a_carrier": {"charge_before": 2, "captures": "electron", "zero_phonon_line_eV": 5.37, "relaxation_energy_eV": 3.0, "mean_phonon_energy_meV": 62, "huang_rhys_factor": null, "classical_barrier_to_nonradiative_capture_eV": 0.47, "emission_peak_if_radiative_eV": 2.37, "emission_width_at_300_K_eV": 1.11}}, "structure": {"cell": {"a": 5.613, "c": 21.063}, "sites": [["Ba", "3a", 0, 0, 0], ["Ba", "6c", 0, 0, 0.2088], ["P", "6c", 0, 0, 0.4075], ["O", "6c", 0, 0, 0.3345], ["O", "18h", 0.1501, 0.8499, 0.5674]], "relaxed_in": "r²SCAN", "starting_structure": "a measured one from the Crystallography Open Database"}, "ground_state": {"method": "r²SCAN", "program": "our DFT code", "energy_above_hull_meV_per_atom": 0, "magnetic_order": "none"}, "notes_on_the_results": {"notes": ["Charges from +2 to −2 were calculated, in a supercell of 52 atoms whose images lie 9.6 Å apart. There, at one mean-value k-point, away from Γ, VASP relaxed 18 defect structures with PBEsol, and then, with r²SCAN, the best at each charge that the defect held. A relaxation stops, often at its first step in the second functional, once it is predicted to gain under 4 meV more in the first or 8 meV in the second, and that gain is counted. One that runs out of steps may have up to 50 meV left. The size correction (after Kumagai and Oba) uses a static permittivity of 9.8 to 15.7 by axis. Of two sites it is on the one that is lowest at a charge of 0, by 0.49 eV in PBEsol. Its other charges were started only there, and on another site its levels may differ.", "Aligned by the mean electrostatic potential, HSE06's valence-band top lies 0.82 eV below r²SCAN's, and its conduction-band bottom 0.28 eV above r²SCAN's, whose gap is 5.90 eV with the supercell's settings. Unless it is said below, a deep level stays put while those edges move, so its depth changes by that edge's shift.", "The formation energies and levels are from single points in our DFT code with r²SCAN, at the same k-point, on the structures that VASP relaxed: the perfect cell's and the defect's at charges of +2, +1, 0, −1 and −2. The elements' energies are our DFT code's too, as the chemical potentials are. The structures, the spins, the orbitals that decide which states count and the relaxation that follows a capture are VASP's. So are r²SCAN's own gap and band edges above, and the energy by which the perfect crystal traps a carrier, which therefore compares only roughly with the energies here.", "The level (+2/0) takes more than one electron at once (negative U), and there the charge +1 lies 0.19 eV higher. The level (0/−2) takes more than one electron at once (negative U), and there the charge −1 lies 0.59 eV higher.", "At a charge of 0, it has 1 P at 1.99 Å and 1 Ba at 2.83 Å, where O had 1 P at 1.54 Å and 1 Ba at 2.65 Å. At a charge of +2, it has 1 O at 1.72 Å, where O had 1 P at 1.54 Å (of which 1 P is now 2.10 Å away), and lies 0.7 Å off the site, and one O atom has moved 0.9 Å towards the defect's site. At a charge of −2, it has 4 Ba at 2.75 to 3.07 Å, 3 O at 3.00 Å and 1 P at 3.14 Å, where O had 1 P at 1.54 Å, 3 O at 2.53 Å and 4 Ba at 2.65 to 3.24 Å, and one P atom has moved 1.5 Å away from the defect's site.", "At a charge of +2 the defect can capture an electron from the conduction-band bottom, which frees 5.37 eV. The atoms then move, and give 3.00 eV to phonons, so the emission peaks at 2.37 eV. Of that relaxation, 0.56 eV is the correction for the cell's size, mostly for the ions' polarisation beyond it. The motion and its forces are only those within the cell. By the forces that set off that motion, the phonons' mean energy is 62 meV, and so the Huang–Rhys factor is 49. That makes the band 1.01 eV wide at half its height in the cold, and 1.11 eV at 300 K. The two states' parabolas cross 0.47 eV up, which is the classical barrier to capture without light. Any error in HSE06's gap passes into these energies. This capture is at the level (+2/+1), 1.63 eV above the valence-band top and 5.37 eV below the conduction-band bottom. That isn't among the levels above, since the state at a charge of +1 misses being stable by 0.19 eV where it comes nearest. In that state, with one unpaired electron and 83% of the atoms' spin on one S and one O, it has 1 P at 2.04 Å and 1 Ba at 2.90 Å, where O had 1 P at 1.54 Å and 1 Ba at 2.65 Å, and lies 0.3 Å off the site. Stiff modes rule the phonons' mean energy, and far softer ones may rule the atoms' motion, so that Huang–Rhys factor can't be trusted. The electron is taken from its band's edge, though by this method it first traps itself in this crystal, by 0.43 eV, which would lower the zero-phonon line by as much. In our tests in GaN, this method's emission peaks were 0.15 to 0.9 eV too low.", "O₂ is taken as no richer than at 1000 K and 1 bar, and all else is at 0 K. With the Fermi level near enough to the valence-band top, or less than 0.52 eV below the conduction-band bottom, its energy is below zero, so it would form until it had pushed the Fermi level back.", "With two or more holes, this defect may have a lower structure than the search found, since the atoms around it can then bond or move in more ways than were tried. So the values that this is likeliest to change aren't given, and the others are for the structures that were found."]}, "run_times": {"this_property": ["Our DFT code, r²SCAN single point, 7 runs: from 9 s (13 atoms, 4×4×4 k-mesh) to 76 s (52 atoms, 1 k-point, spin-polarised, charged cell) on 4 vCPUs, summing to 3.0 min.", "Our DFT code, HSE06 single point with band energies (13 atoms, 36 k-points, bands at 4 k-points): 43 s on 16 vCPUs (AMD EPYC).", "Our DFT code, r²SCAN single point with band energies (13 atoms, 108 k-points, bands at 4 k-points): 7 s on 4 vCPUs (AMD EPYC).", "Our DFT code, r²SCAN DFPT Γ-point phonons, permittivity and Born charges with their ground state (13 atoms, 4×4×4 k-mesh, further k-points of its own for the field's response): 19 s on 16 vCPUs (AMD EPYC).", "pydefect, finite-size charge corrections, 19 runs: 2 to 3 s each on 4 vCPUs (AMD EPYC), summing to 47 s.", "Its runs, timed or not, include those on the perfect crystal, and any on an element, but not those behind its hull of competing phases."]}}